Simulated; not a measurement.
{"formula": "TiAuAl", "space_group": "P6_3/mmc", "property": "vacancy", "of": {"defect": "Al vacancy", "charge": 0}, "method": {"name": "r²SCAN supercell, relaxed in a fixed cell", "program": "dft", "known_error": "In 25 pure metals the vacancy's energy was 0.3 eV from the measured one on average and up to 1.1 eV off; no alloy or metallic compound was checked, and of magnetic compounds only two oxides, whose O vacancies were 0.3 and 0.9 eV too high."}, "notes": ["It is in an antiferromagnetic supercell of 48 atoms that repeats every 9.6 Å.", "In the compound the chemical potential of Al is at most its element's, and wherever it is lower, the vacancy costs less by as much.", "The values leave out spin–orbit coupling.", "The remaining notes are on the crystal's structure and ground state.", "r²SCAN can give a metal moments that are too large, or that the real one lacks, and can choose the wrong order."], "caution": "The crystal's structure or ground state is in some doubt; see the notes after the results.", "structure": {"cell": {"a": 4.406, "c": 5.844}, "sites": [["Ti", "2a", 0, 0, 0], ["Au", "2c", "1/3", "2/3", 0.25], ["Al", "2d", "1/3", "2/3", 0.75]], "relaxed_in": "r²SCAN", "starting_structure": "a calculated one from the Materials Project"}, "values": {"formation_energy_with_its_atom_put_in_its_element_eV": 2.0, "the_same_with_no_atom_moved_eV": 2.36, "element_as": "fcc Al (space group Fm-3m)", "change_of_net_moment_muB": 0.4}, "ground_state": {"method": "r²SCAN", "program": "dft", "energy_above_hull_meV_per_atom": 0, "magnetic_order": "antiferromagnetic"}, "notes_on_the_results": {"notes": ["Relaxing moves the nearest atoms: 5 Au by between 0.07 Å inwards and 0.19 Å outwards; 6 Ti by 0.11 Å inwards.", "A learned potential (PET-OMat) gave DFT its first guess, and found no other low minimum by pushing the atoms around this vacancy.", "The remaining notes are on the crystal's structure and ground state.", "A non-collinear magnetic order, of which none was calculated, is likely to be lower."]}, "run_times": {"this_property": ["The learned potential PET-OMat, relaxations of a supercell with a vacancy (47 atoms, 1 defect position): 21 s on 16 vCPUs (Intel Xeon).", "r²SCAN relaxation in a fixed cell, 2 runs (3×3×3 k-mesh, spin-polarised): 55 s (47 atoms, 4 steps) and 79 s (48 atoms, 5 steps) on 16 vCPUs (AMD EPYC).", "r²SCAN single point, 3 runs (spin-polarised): from 23 s (12 atoms, 768 k-points) to 3.2 min (47 atoms, 192 k-points) on 16 vCPUs (AMD EPYC), summing to 4.4 min.", "r²SCAN single point (12 atoms, 108 k-points, spin-polarised): 19 s on 4 vCPUs (AMD EPYC).", "Together these used 1.9 vCPU-hours.", "Its runs, timed or not, include those on the perfect crystal, but not any shared ones behind its element's energy."]}}